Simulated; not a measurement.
{"material": "Mo(110) on Ti₅Si₃(10−10) (Mn₅Si₃ structure)", "family": "metal films on silicides and a germanide", "design": {"metal": "Mo(110)", "substrate": "Ti5Si3(10-10)"}, "interface": "Mo(110) on Ti₅Si₃(10−10) (Mn₅Si₃ structure)", "metal_structure": "bcc", "model": "A clean film on a clean face, at 0 K. It is strained to a common cell with at least six of its atoms to a layer, and never to a smaller one or a multiple of that, even where the two lattices match, so it usually meets the face at many different sites. The work of adhesion is the work to part them, or twice the metal's surface energy if that is less. The contact angle follows from it by the Young–Dupré equation.", "method": "r²SCAN+rVV10 with PAW at 450 eV, in the DFT code. The learned potential PET-MAD searched for the face's reconstruction and the film's placing, and DFT relaxed the lowest that it found, with the ceramic's lower half held and the film's outer layers rigid. There is no dipole correction. Each material's crystal and surface energy, and an insulator's band edges, were calculated once beforehand, and aren't among this design's timed runs.", "check_against_measurements": {"summary": "No measurement of wetting was found for these crystals, so the values are unchecked. On insulating oxides and halides, the same method's changes were 0.73 J/m² off, against 0.84 for predicting none.", "properties": {}}, "work_of_adhesion_J_per_m2": 4.63, "work_to_part_J_per_m2": 4.63, "work_to_part_before_sides_relax_J_per_m2": 5.02, "work_to_part_by_PET_MAD_J_per_m2": 4.2, "given_back_as_sides_relax_J_per_m2": {"film": 0.2, "ceramic": 0.2}, "contact_angle_degrees": 68, "metal_surface_energy_J_per_m2": 3.37, "ceramic_surface_energy_mean_of_both_faces_J_per_m2": 2.5, "first_layer_above_highest_ceramic_atom_angstrom": 1.96, "first_layer_to_nearest_ceramic_atom": {"Mo–Si": {"least_angstrom": 2.4, "mean_angstrom": 2.62, "film_atoms": 11, "film_atoms_near_the_least": 9, "near_means_within_angstrom": 0.35}, "Mo–Ti": {"least_angstrom": 2.53, "mean_angstrom": 2.88, "film_atoms": 11, "film_atoms_near_the_least": 6, "near_means_within_angstrom": 0.35}}, "in_the_top_angstrom_of_a_cell_of_the_bare_face": "2 Si and 4 Ti", "area_angstrom2": 75.8, "film_principal_strains": [0.0081, -0.0216], "angle_as_laid_between_film_shortest_in_plane_bond_and_face_shortest_repeat_degrees": 30.2, "k_mesh": [5, 2, 1], "crystals": ["Ti₅Si₃ is indexed in P63/mcm, with a = 7.432 Å, c = 5.100 Å, as DFT relaxed it. It started from the Crystallography Open Database's entry 1541130, which PET-MAD relaxed first."], "structure_relaxed_by_PET_MAD": {"cell_angstrom": [[0.0, 5.1, 0.0], [-14.864, 0.0, 0.0], [0.0, 0.0, 31.184]], "elements": ["Si", "Si", "Si", "Si", "Ti", "Ti", "Ti", "Ti", "Ti", "Ti", "Ti", "Ti", "Si", "Si", "Ti", "Ti", "Ti", "Ti", "Si", "Si", "Ti", "Ti", "Ti", "Ti", "Ti", "Ti", "Ti", "Ti", "Si", "Si", "Si", "Si", "Si", "Si", "Si", "Si", "Ti", "Ti", "Ti", "Ti", "Ti", "Ti", "Ti", "Ti", "Si", "Si", "Ti", "Ti", "Ti", "Ti", "Si", "Si", "Ti", "Ti", "Ti", "Ti", "Ti", "Ti", "Ti", "Ti", "Si", "Si", "Si", "Si", "Mo", "Mo", "Mo", "Mo", "Mo", "Mo", "Mo", "Mo", "Mo", "Mo", "Mo", "Mo", "Mo", "Mo", "Mo", "Mo", "Mo", "Mo", "Mo", "Mo", "Mo", "Mo", "Mo", "Mo", "Mo", "Mo", "Mo", "Mo", "Mo", "Mo", "Mo", "Mo", "Mo", "Mo", "Mo", "Mo", "Mo", "Mo", "Mo", "Mo", "Mo", "Mo", "Mo", "Mo"], "positions_angstrom": [[-5.969, 1.273, 5.5], [-13.401, 1.273, 5.5], [-1.464, 3.825, 5.5], [-8.896, 3.825, 5.5], [-3.716, 5.099, 5.896], [-11.148, 5.099, 5.896], [-3.718, 2.549, 5.88], [-11.15, 2.549, 5.88], [-6.492, 3.821, 6.388], [-13.923, 3.821, 6.388], [-0.942, 1.277, 6.388], [-8.374, 1.277, 6.388], [-4.537, 3.82, 8.013], [-11.969, 3.82, 8.013], [-5.578, 1.273, 8.05], [-13.01, 1.273, 8.05], [-1.857, 3.827, 8.05], [-9.289, 3.827, 8.05], [-2.897, 1.278, 8.013], [-10.329, 1.278, 8.013], [-0.925, 1.276, 9.636], [-8.357, 1.276, 9.636], [-6.508, 3.825, 9.636], [-13.94, 3.825, 9.636], [-3.716, 5.1, 10.157], [-11.148, 5.1, 10.157], [-3.716, 2.55, 10.16], [-11.148, 2.55, 10.16], [-1.457, 3.825, 10.553], [-8.889, 3.825, 10.553], [-5.974, 1.275, 10.553], [-13.406, 1.275, 10.553], [-2.261, 1.291, 11.949], [-9.69, 1.257, 11.938], [-5.162, 3.818, 11.932], [-12.611, 3.84, 11.922], [-0.008, 0.026, 12.329], [-7.426, -0.025, 12.36], [-0.017, 2.585, 12.343], [-7.418, 2.521, 12.319], [-2.782, 3.841, 12.869], [-10.236, 3.802, 12.874], [-4.626, 1.264, 12.85], [-12.085, 1.291, 12.846], [-0.818, 3.913, 14.517], [-8.236, 3.696, 14.459], [-1.92, 1.372, 14.51], [-9.301, 1.174, 14.477], [-5.484, 3.811, 14.456], [-12.97, 3.864, 14.432], [-6.558, 1.274, 14.479], [-14.078, 1.32, 14.457], [-4.678, 1.367, 16.348], [-12.05, 1.227, 15.972], [-2.734, 4.124, 16.305], [-10.072, 3.591, 16.289], [0.052, 5.19, 16.664], [-7.37, 4.973, 16.5], [0.169, 2.662, 16.645], [-7.513, 2.388, 16.636], [-5.217, 3.862, 16.948], [-12.48, 3.804, 16.898], [-2.136, 1.7, 17.021], [-9.718, 1.008, 16.98], [-15.042, 6.414, 19.06], [-13.737, 4.143, 19.055], [-12.332, 6.989, 18.736], [-17.737, 5.767, 19.06], [-16.354, 3.563, 18.934], [-20.43, 5.509, 18.901], [-18.926, 3.02, 18.96], [-23.136, 5.139, 18.937], [-21.65, 7.958, 18.994], [-25.845, 4.689, 18.847], [-24.431, 7.513, 19.038], [-14.318, 7.81, 21.202], [-12.954, 5.522, 21.201], [-11.633, 3.213, 21.174], [-17.036, 7.311, 21.251], [-15.688, 5.012, 21.253], [-19.729, 6.856, 21.221], [-18.395, 4.52, 21.219], [-22.421, 6.451, 21.209], [-21.073, 4.116, 21.157], [-25.158, 6.013, 21.171], [-23.795, 3.682, 21.21], [-15.003, 6.426, 23.462], [-13.652, 4.108, 23.462], [-12.301, 6.89, 23.462], [-17.706, 5.963, 23.462], [-16.354, 3.644, 23.462], [-20.408, 5.499, 23.462], [-19.057, 3.181, 23.462], [-23.111, 5.035, 23.462], [-21.759, 7.817, 23.462], [-25.813, 4.572, 23.462], [-24.462, 7.354, 23.462], [-14.328, 7.817, 25.684], [-12.976, 5.499, 25.684], [-11.625, 3.181, 25.684], [-17.03, 7.354, 25.684], [-15.679, 5.035, 25.684], [-19.732, 6.89, 25.684], [-18.381, 4.572, 25.684], [-22.435, 6.426, 25.684], [-21.084, 4.108, 25.684], [-25.137, 5.963, 25.684], [-23.786, 3.644, 25.684]]}, "structure_relaxed_by_DFT": {"cell_angstrom": [[0.0, 5.1, 0.0], [-14.864, 0.0, 0.0], [0.0, 0.0, 31.184]], "elements": ["Si", "Si", "Si", "Si", "Ti", "Ti", "Ti", "Ti", "Ti", "Ti", "Ti", "Ti", "Si", "Si", "Ti", "Ti", "Ti", "Ti", "Si", "Si", "Ti", "Ti", "Ti", "Ti", "Ti", "Ti", "Ti", "Ti", "Si", "Si", "Si", "Si", "Si", "Si", "Si", "Si", "Ti", "Ti", "Ti", "Ti", "Ti", "Ti", "Ti", "Ti", "Si", "Si", "Ti", "Ti", "Ti", "Ti", "Si", "Si", "Ti", "Ti", "Ti", "Ti", "Ti", "Ti", "Ti", "Ti", "Si", "Si", "Si", "Si", "Mo", "Mo", "Mo", "Mo", "Mo", "Mo", "Mo", "Mo", "Mo", "Mo", "Mo", "Mo", "Mo", "Mo", "Mo", "Mo", "Mo", "Mo", "Mo", "Mo", "Mo", "Mo", "Mo", "Mo", "Mo", "Mo", "Mo", "Mo", "Mo", "Mo", "Mo", "Mo", "Mo", "Mo", "Mo", "Mo", "Mo", "Mo", "Mo", "Mo", "Mo", "Mo", "Mo", "Mo"], "positions_angstrom": [[-5.969, 1.273, 5.5], [-13.401, 1.273, 5.5], [-1.464, 3.825, 5.5], [-8.896, 3.825, 5.5], [-3.716, 5.099, 5.896], [-11.148, 5.099, 5.896], [-3.718, 2.549, 5.88], [-11.15, 2.549, 5.88], [-6.492, 3.821, 6.388], [-13.923, 3.821, 6.388], [-0.942, 1.277, 6.388], [-8.374, 1.277, 6.388], [-4.537, 3.82, 8.013], [-11.969, 3.82, 8.013], [-5.578, 1.273, 8.05], [-13.01, 1.273, 8.05], [-1.857, 3.827, 8.05], [-9.289, 3.827, 8.05], [-2.897, 1.278, 8.013], [-10.329, 1.278, 8.013], [-0.925, 1.276, 9.636], [-8.357, 1.276, 9.636], [-6.508, 3.825, 9.636], [-13.94, 3.825, 9.636], [-3.716, 5.1, 10.157], [-11.148, 5.1, 10.157], [-3.716, 2.55, 10.16], [-11.148, 2.55, 10.16], [-1.457, 3.825, 10.553], [-8.889, 3.825, 10.553], [-5.974, 1.275, 10.553], [-13.406, 1.275, 10.553], [-2.263, 1.288, 11.948], [-9.693, 1.25, 11.942], [-5.166, 3.816, 11.933], [-12.612, 3.838, 11.924], [-0.008, 0.022, 12.328], [-7.429, -0.026, 12.358], [-0.014, 2.577, 12.345], [-7.425, 2.522, 12.313], [-2.783, 3.838, 12.848], [-10.238, 3.801, 12.855], [-4.637, 1.271, 12.843], [-12.085, 1.283, 12.838], [-0.832, 3.91, 14.501], [-8.252, 3.696, 14.448], [-1.91, 1.365, 14.484], [-9.321, 1.18, 14.463], [-5.525, 3.807, 14.444], [-12.974, 3.857, 14.432], [-6.578, 1.282, 14.47], [-14.065, 1.301, 14.455], [-4.705, 1.357, 16.315], [-12.091, 1.2, 16.031], [-2.756, 4.146, 16.265], [-10.059, 3.583, 16.275], [0.014, 5.178, 16.644], [-7.383, 4.989, 16.474], [0.158, 2.66, 16.612], [-7.545, 2.398, 16.604], [-5.254, 3.831, 16.935], [-12.473, 3.779, 16.895], [-2.151, 1.724, 16.98], [-9.728, 0.981, 16.965], [-15.021, 6.432, 19.024], [-13.73, 4.152, 19.027], [-12.293, 6.988, 18.767], [-17.722, 5.792, 19.034], [-16.343, 3.578, 18.907], [-20.411, 5.5, 18.9], [-18.89, 3.052, 18.942], [-23.117, 5.099, 18.917], [-21.642, 7.915, 18.983], [-25.842, 4.693, 18.857], [-24.423, 7.493, 19.01], [-14.309, 7.82, 21.183], [-12.949, 5.528, 21.174], [-11.623, 3.219, 21.156], [-17.023, 7.336, 21.216], [-15.678, 5.027, 21.222], [-19.716, 6.874, 21.194], [-18.386, 4.543, 21.208], [-22.419, 6.464, 21.189], [-21.069, 4.127, 21.148], [-25.142, 6.016, 21.148], [-23.786, 3.695, 21.183], [-14.995, 6.439, 23.411], [-13.644, 4.12, 23.411], [-12.293, 6.902, 23.411], [-17.698, 5.975, 23.411], [-16.347, 3.657, 23.411], [-20.4, 5.512, 23.411], [-19.049, 3.193, 23.411], [-23.103, 5.048, 23.411], [-21.752, 7.83, 23.411], [-25.805, 4.584, 23.411], [-24.454, 7.366, 23.411], [-14.32, 7.83, 25.634], [-12.968, 5.511, 25.634], [-11.617, 3.193, 25.634], [-17.022, 7.366, 25.634], [-15.671, 5.048, 25.634], [-19.725, 6.902, 25.634], [-18.373, 4.584, 25.634], [-22.427, 6.439, 25.634], [-21.076, 4.12, 25.634], [-25.13, 5.975, 25.634], [-23.778, 3.657, 25.634]]}, "run_times": ["search of a film's placings with PET-MAD (108 atoms): 60 s on 16 vCPUs (AMD EPYC).", "r²SCAN+rVV10 relaxation of a slab, 5 runs (44 to 108 atoms): 36 to 551 s each on 16 vCPUs (AMD EPYC)."]}